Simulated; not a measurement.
{"material": "amorphous Zn₀.₉Si₀.₁O₁.₁ on GaN", "family": "amorphous insulators on GaN and silicon carbide", "design": {"channel": "GaN", "host": "Zn", "guest": "Si", "share": 0.1, "nitrogen": 0}, "what": "one periodic stack of amorphous Zn₀.₉Si₀.₁O₁.₁ and GaN(0001), with two interfaces", "formula": "Ga120Zn62H18N120O85Si7", "method": "Quenched from the melt with the learned potential PET-MAD, and partly relaxed in r²SCAN with the channel's inner planes held. The barriers use this stack's line-up, HSE06 edges for the channel, and dielectric-dependent PBE0 edges for the vibrating glass. The channel is two mirrored halves, whose backs are capped with hydrogen and face each other across a gap.", "check_against_measurements": {"summary": "Barriers for holes were compared with 18 photoemission values from three groups, mostly of simple oxides on GaN. A change of insulator within one group's values was 0.63 eV off, against 1.03 eV for predicting no change, but among the metal oxides alone it was hardly better than predicting no change. Barriers for electrons failed the same check (1.6 eV off, no better than no change), and oxynitrides, the interface's own dipole and the other properties are unchecked.", "properties": {"barrier for holes": {"bar": "missed, with an error in a change of 0.63 eV, where 0.5 was allowed and predicting no change gives 1.03", "least_change_taken_as_resolved": "0.65 eV"}}, "failed": {"barrier for electrons": "an error in a change of 1.63 eV, against a bar of 0.50 and 1.60 for predicting no change"}}, "known_limit": "Against 12 measured cases on GaN and SiC, ten of this method's conduction edges were within about 0.8 eV, as often high as low. MgO's was about 3 eV too low, and that of an oxide of Al and Ti 1.5 eV too high. So a change in the barrier for electrons between insulators was no better than predicting none.", "caveats": ["By our own rule, a cell is partly crystallised if its cations' strongest Bragg peak is over half a perfect crystal's. Glassy ones have 0.15 to 0.4 of it, and some lie between.", "The hybrid's gaps of these glasses can miss those of real films by about 2 eV either way. Silica's is 9.9 eV against a measured 8.9 (Afanas'ev and Stesmans, 2000), and MgO's barriers on GaN are 2.3 eV for holes and 0.1 for electrons, against a measured 1.2 and 2.8 (Supardan and colleagues, 2019)."], "against_photoemission": "This very pair wasn't compared. In the check's ZnO on GaN, the barrier for holes is 0.71 eV below one group's measured value. This design may miss by another amount.", "quench_ps": 13.8, "partly_crystallised": false, "strongest_bragg_peak_of_the_cations": 0.37, "barriers_ev": {"electrons": 0.594, "holes": -0.001}, "r2scan_gap_at_one_k_point_ev": 1.431, "largest_force_left_ev_angstrom": 0.046, "structure_from_learned_potential": {"lattice_angstrom": [[9.567, 5.524, 0.0], [-9.567, 5.524, 0.0], [0.0, 0.0, 49.413]], "sites_fractional": [["Ga", 0.9991, 0.5019, 0.5668], ["Ga", 0.1674, 0.8341, 0.5681], ["Ga", 0.9991, 0.9998, 0.5679], ["Ga", 0.1646, 0.3336, 0.5661], ["Ga", 0.3344, 0.6695, 0.5666], ["Ga", 0.3321, 0.1642, 0.5665], ["Ga", 0.5008, 0.5025, 0.5666], ["Ga", 0.6678, 0.8356, 0.5679], ["Ga", 0.4992, 0.9987, 0.5683], ["Ga", 0.6655, 0.334, 0.5672], ["Ga", 0.8319, 0.6684, 0.5681], ["Ga", 0.8325, 0.1675, 0.5677], ["N", 0.1665, 0.6682, 0.5548], ["N", 0.3322, 0.9983, 0.5545], ["N", 0.1653, 0.1659, 0.5547], ["N", 0.333, 0.5011, 0.5545], ["N", 0.5014, 0.8347, 0.5547], ["N", 0.4987, 0.3335, 0.5548], ["N", 0.6673, 0.668, 0.5545], ["N", 0.8344, 0.0016, 0.555], ["N", 0.6652, 0.1668, 0.5552], ["N", 0.8319, 0.5017, 0.555], ["N", 0.9999, 0.8335, 0.5555], ["N", 0.999, 0.3355, 0.5543], ["Ga", 0.1667, 0.6671, 0.5151], ["Ga", 0.3333, 0.9994, 0.5152], ["Ga", 0.1663, 0.1662, 0.5151], ["Ga", 0.3334, 0.5003, 0.5149], ["Ga", 0.5006, 0.8339, 0.5152], ["Ga", 0.5, 0.3333, 0.5151], ["Ga", 0.6671, 0.6672, 0.5151], ["Ga", 0.8335, 0.0002, 0.5154], ["Ga", 0.6664, 0.1664, 0.5155], ["Ga", 0.8331, 0.5004, 0.5152], ["Ga", 0.0001, 0.8333, 0.5155], ["Ga", 0.9995, 0.3335, 0.515], ["N", 0.0, 0.5, 0.5023], ["N", 0.1667, 0.8333, 0.5023], ["N", 0.0, 0.0, 0.5023], ["N", 0.1667, 0.3333, 0.5023], ["N", 0.3333, 0.6667, 0.5023], ["N", 0.3333, 0.1667, 0.5023], ["N", 0.5, 0.5, 0.5023], ["N", 0.6667, 0.8333, 0.5023], ["N", 0.5, 0.0, 0.5023], ["N", 0.6667, 0.3333, 0.5023], ["N", 0.8333, 0.6667, 0.5023], ["N", 0.8333, 0.1667, 0.5023], ["Ga", 0.0, 0.5, 0.4627], ["Ga", 0.1667, 0.8333, 0.4627], ["Ga", 0.0, 0.0, 0.4627], ["Ga", 0.1667, 0.3333, 0.4627], ["Ga", 0.3333, 0.6667, 0.4627], ["Ga", 0.3333, 0.1667, 0.4627], ["Ga", 0.5, 0.5, 0.4627], ["Ga", 0.6667, 0.8333, 0.4627], ["Ga", 0.5, 0.0, 0.4627], ["Ga", 0.6667, 0.3333, 0.4627], ["Ga", 0.8333, 0.6667, 0.4627], ["Ga", 0.8333, 0.1667, 0.4627], ["N", 0.1667, 0.6667, 0.4497], ["N", 0.3333, 1.0, 0.4497], ["N", 0.1667, 0.1667, 0.4497], ["N", 0.3333, 0.5, 0.4497], ["N", 0.5, 0.8333, 0.4497], ["N", 0.5, 0.3333, 0.4497], ["N", 0.6667, 0.6667, 0.4497], ["N", 0.8333, 1.0, 0.4497], ["N", 0.6667, 0.1667, 0.4497], ["N", 0.8333, 0.5, 0.4497], ["N", 0.0, 0.8333, 0.4497], ["N", 1.0, 0.3333, 0.4497], ["Ga", 0.1667, 0.6667, 0.4101], ["Ga", 0.3333, 1.0, 0.4101], ["Ga", 0.1667, 0.1667, 0.4101], ["Ga", 0.3333, 0.5, 0.4101], ["Ga", 0.5, 0.8333, 0.4101], ["Ga", 0.5, 0.3333, 0.4101], ["Ga", 0.6667, 0.6667, 0.4101], ["Ga", 0.8333, 1.0, 0.4101], ["Ga", 0.6667, 0.1667, 0.4101], ["Ga", 0.8333, 0.5, 0.4101], ["Ga", 0.0, 0.8333, 0.4101], ["Ga", 1.0, 0.3333, 0.4101], ["N", 0.0, 0.5, 0.3972], ["N", 0.1667, 0.8333, 0.3972], ["N", 0.0, 0.0, 0.3972], ["N", 0.1667, 0.3333, 0.3972], ["N", 0.3333, 0.6667, 0.3972], ["N", 0.3333, 0.1667, 0.3972], ["N", 0.5, 0.5, 0.3972], ["N", 0.6667, 0.8333, 0.3972], ["N", 0.5, 0.0, 0.3972], ["N", 0.6667, 0.3333, 0.3972], ["N", 0.8333, 0.6667, 0.3972], ["N", 0.8333, 0.1667, 0.3972], ["Ga", 0.0, 0.5, 0.3576], ["Ga", 0.1667, 0.8333, 0.3576], ["Ga", 0.0, 0.0, 0.3576], ["Ga", 0.1667, 0.3333, 0.3576], ["Ga", 0.3333, 0.6667, 0.3576], ["Ga", 0.3333, 0.1667, 0.3576], ["Ga", 0.5, 0.5, 0.3576], ["Ga", 0.6667, 0.8333, 0.3576], ["Ga", 0.5, 0.0, 0.3576], ["Ga", 0.6667, 0.3333, 0.3576], ["Ga", 0.8333, 0.6667, 0.3576], ["Ga", 0.8333, 0.1667, 0.3576], ["N", 0.1667, 0.6667, 0.3446], ["N", 0.3333, 1.0, 0.3446], ["N", 0.1667, 0.1667, 0.3446], ["N", 0.3333, 0.5, 0.3446], ["N", 0.5, 0.8333, 0.3446], ["N", 0.5, 0.3333, 0.3446], ["N", 0.6667, 0.6667, 0.3446], ["N", 0.8333, 1.0, 0.3446], ["N", 0.6667, 0.1667, 0.3446], ["N", 0.8333, 0.5, 0.3446], ["N", 0.0, 0.8333, 0.3446], ["N", 1.0, 0.3333, 0.3446], ["H", 0.3333, 1.0, 0.324], ["H", 0.1667, 0.1667, 0.324], ["H", 0.3333, 0.5, 0.324], ["H", 0.5, 0.8333, 0.324], ["H", 0.6667, 0.6667, 0.324], ["H", 0.6667, 0.1667, 0.324], ["H", 0.8333, 0.5, 0.324], ["H", 0.0, 0.8333, 0.324], ["H", 1.0, 0.3333, 0.324], ["Ga", 0.0032, 0.5001, 0.0012], ["Ga", 0.1702, 0.8347, 0.0009], ["Ga", 0.0037, 0.0013, 0.9992], ["Ga", 0.1718, 0.3327, 0.9984], ["Ga", 0.3363, 0.6679, 1.0], ["Ga", 0.3376, 0.1671, 0.0009], ["Ga", 0.5057, 0.5037, 0.9985], ["Ga", 0.6715, 0.8348, 0.9986], ["Ga", 0.5048, 0.9995, 0.0016], ["Ga", 0.6702, 0.333, 0.0023], ["Ga", 0.8383, 0.6657, 0.0022], ["Ga", 0.8378, 0.1659, 0.9996], ["N", 0.1683, 0.6666, 0.0131], ["N", 0.3371, 0.0006, 0.0137], ["N", 0.1699, 0.1675, 0.0126], ["N", 0.3375, 0.4989, 0.0119], ["N", 0.5045, 0.8318, 0.013], ["N", 0.5038, 0.3368, 0.0127], ["N", 0.6706, 0.6672, 0.0123], ["N", 0.8371, 0.0001, 0.0127], ["N", 0.6726, 0.1678, 0.0133], ["N", 0.8375, 0.4995, 0.0144], ["N", 0.0027, 0.8347, 0.013], ["N", 0.0056, 0.3337, 0.012], ["Ga", 0.1672, 0.6668, 0.0527], ["Ga", 0.3338, 0.0002, 0.0529], ["Ga", 0.1667, 0.1669, 0.0523], ["Ga", 0.3338, 0.4994, 0.0519], ["Ga", 0.5008, 0.8327, 0.0525], ["Ga", 0.5002, 0.3343, 0.0526], ["Ga", 0.6664, 0.6668, 0.0523], ["Ga", 0.8337, 0.9997, 0.0522], ["Ga", 0.6678, 0.1666, 0.0529], ["Ga", 0.8342, 0.5, 0.0535], ["Ga", 0.0007, 0.8343, 0.0527], ["Ga", 0.001, 0.333, 0.0522], ["N", 0.0, 0.5, 0.0655], ["N", 0.1667, 0.8333, 0.0655], ["N", 0.0, 0.0, 0.0655], ["N", 0.1667, 0.3333, 0.0655], ["N", 0.3333, 0.6667, 0.0655], ["N", 0.3333, 0.1667, 0.0655], ["N", 0.5, 0.5, 0.0655], ["N", 0.6667, 0.8333, 0.0655], ["N", 0.5, 0.0, 0.0655], ["N", 0.6667, 0.3333, 0.0655], ["N", 0.8333, 0.6667, 0.0655], ["N", 0.8333, 0.1667, 0.0655], ["Ga", 0.0, 0.5, 0.1051], ["Ga", 0.1667, 0.8333, 0.1051], ["Ga", 0.0, 0.0, 0.1051], ["Ga", 0.1667, 0.3333, 0.1051], ["Ga", 0.3333, 0.6667, 0.1051], ["Ga", 0.3333, 0.1667, 0.1051], ["Ga", 0.5, 0.5, 0.1051], ["Ga", 0.6667, 0.8333, 0.1051], ["Ga", 0.5, 0.0, 0.1051], ["Ga", 0.6667, 0.3333, 0.1051], ["Ga", 0.8333, 0.6667, 0.1051], ["Ga", 0.8333, 0.1667, 0.1051], ["N", 0.1667, 0.6667, 0.1181], ["N", 0.3333, 1.0, 0.1181], ["N", 0.1667, 0.1667, 0.1181], ["N", 0.3333, 0.5, 0.1181], ["N", 0.5, 0.8333, 0.1181], ["N", 0.5, 0.3333, 0.1181], ["N", 0.6667, 0.6667, 0.1181], ["N", 0.8333, 1.0, 0.1181], ["N", 0.6667, 0.1667, 0.1181], ["N", 0.8333, 0.5, 0.1181], ["N", 0.0, 0.8333, 0.1181], ["N", 1.0, 0.3333, 0.1181], ["Ga", 0.1667, 0.6667, 0.1577], ["Ga", 0.3333, 1.0, 0.1577], ["Ga", 0.1667, 0.1667, 0.1577], ["Ga", 0.3333, 0.5, 0.1577], ["Ga", 0.5, 0.8333, 0.1577], ["Ga", 0.5, 0.3333, 0.1577], ["Ga", 0.6667, 0.6667, 0.1577], ["Ga", 0.8333, 1.0, 0.1577], ["Ga", 0.6667, 0.1667, 0.1577], ["Ga", 0.8333, 0.5, 0.1577], ["Ga", 0.0, 0.8333, 0.1577], ["Ga", 1.0, 0.3333, 0.1577], ["N", 0.0, 0.5, 0.1706], ["N", 0.1667, 0.8333, 0.1706], ["N", 0.0, 0.0, 0.1706], ["N", 0.1667, 0.3333, 0.1706], ["N", 0.3333, 0.6667, 0.1706], ["N", 0.3333, 0.1667, 0.1706], ["N", 0.5, 0.5, 0.1706], ["N", 0.6667, 0.8333, 0.1706], ["N", 0.5, 0.0, 0.1706], ["N", 0.6667, 0.3333, 0.1706], ["N", 0.8333, 0.6667, 0.1706], ["N", 0.8333, 0.1667, 0.1706], ["Ga", 0.0, 0.5, 0.2102], ["Ga", 0.1667, 0.8333, 0.2102], ["Ga", 0.0, 0.0, 0.2102], ["Ga", 0.1667, 0.3333, 0.2102], ["Ga", 0.3333, 0.6667, 0.2102], ["Ga", 0.3333, 0.1667, 0.2102], ["Ga", 0.5, 0.5, 0.2102], ["Ga", 0.6667, 0.8333, 0.2102], ["Ga", 0.5, 0.0, 0.2102], ["Ga", 0.6667, 0.3333, 0.2102], ["Ga", 0.8333, 0.6667, 0.2102], ["Ga", 0.8333, 0.1667, 0.2102], ["N", 0.1667, 0.6667, 0.2232], ["N", 0.3333, 1.0, 0.2232], ["N", 0.1667, 0.1667, 0.2232], ["N", 0.3333, 0.5, 0.2232], ["N", 0.5, 0.8333, 0.2232], ["N", 0.5, 0.3333, 0.2232], ["N", 0.6667, 0.6667, 0.2232], ["N", 0.8333, 1.0, 0.2232], ["N", 0.6667, 0.1667, 0.2232], ["N", 0.8333, 0.5, 0.2232], ["N", 0.0, 0.8333, 0.2232], ["N", 1.0, 0.3333, 0.2232], ["H", 0.3333, 1.0, 0.2438], ["H", 0.1667, 0.1667, 0.2438], ["H", 0.3333, 0.5, 0.2438], ["H", 0.5, 0.8333, 0.2438], ["H", 0.6667, 0.6667, 0.2438], ["H", 0.6667, 0.1667, 0.2438], ["H", 0.8333, 0.5, 0.2438], ["H", 0.0, 0.8333, 0.2438], ["H", 1.0, 0.3333, 0.2438], ["Zn", 0.4461, 0.8811, 0.7281], ["O", 0.6522, 0.4996, 0.6613], ["Zn", 0.7358, 0.1735, 0.7232], ["Zn", 0.4443, 0.9686, 0.8812], ["O", 0.6905, 0.8367, 0.9616], ["Si", 0.7399, 0.0704, 0.8812], ["Zn", 0.1, 0.2041, 0.8527], ["O", 0.0056, 0.167, 0.6596], ["Si", 0.1323, 0.4546, 0.8909], ["Zn", 0.2267, 0.9856, 0.8487], ["O", 0.7713, 0.9802, 0.8115], ["Zn", 0.0089, 0.1601, 0.735], ["O", 0.3223, 0.2215, 0.7119], ["Zn", 0.8533, 0.9783, 0.94], ["Zn", 0.8339, 0.3966, 0.8894], ["O", 0.4861, 0.901, 0.7991], ["O", 0.3935, 0.0132, 0.7106], ["O", 0.1698, 0.5027, 0.6564], ["Si", 0.5608, 0.3534, 0.7916], ["O", 0.7595, 0.4481, 0.8596], ["O", 0.1328, 0.5839, 0.7053], ["O", 0.8762, 0.8295, 0.92], ["O", 0.4047, 0.3366, 0.7934], ["O", 0.905, 0.7649, 0.7695], ["O", 0.3958, 0.1407, 0.8676], ["Zn", 0.6722, 0.3372, 0.674], ["Zn", 0.1725, 0.3388, 0.67], ["O", 0.0703, 0.0177, 0.8561], ["Zn", 0.8617, 0.5639, 0.7775], ["Zn", 0.4755, 0.4965, 0.6704], ["O", 0.173, 0.3725, 0.8699], ["O", 0.8735, 0.1159, 0.7626], ["O", 0.015, 0.0094, 0.7171], ["O", 0.3492, 0.1735, 0.9634], ["Zn", 0.6633, 0.5035, 0.6221], ["O", 0.6866, 0.3617, 0.9645], ["O", 0.9713, 0.4861, 0.9626], ["O", 0.1643, 0.3329, 0.6041], ["Zn", 0.3427, 0.5063, 0.944], ["O", 0.2613, 0.5481, 0.7932], ["Zn", 0.3426, 0.935, 0.7844], ["Zn", 0.3325, 0.3311, 0.617], ["O", 0.9973, 0.5337, 0.758], ["O", 0.5986, 0.3199, 0.7613], ["O", 0.4955, 0.7587, 0.7091], ["O", 0.8697, 0.0741, 0.8655], ["Zn", 0.8119, 0.6696, 0.6782], ["Zn", 0.8619, 0.6163, 0.8418], ["Zn", 0.7061, 0.6879, 0.9446], ["Zn", 0.5024, 0.6791, 0.6205], ["O", 0.748, 0.6565, 0.7164], ["Zn", 0.1595, 0.8284, 0.6787], ["Zn", 0.9496, 0.1228, 0.796], ["Zn", 0.0144, 0.5178, 0.6728], ["O", 0.4947, 0.6717, 0.6587], ["Zn", 0.2128, 0.0203, 0.7265], ["Zn", 0.6, 0.947, 0.829], ["Zn", 0.1663, 0.5028, 0.6186], ["Zn", 0.3372, 0.1688, 0.6747], ["Zn", 0.9955, 0.6707, 0.6227], ["O", 0.4251, 0.0564, 0.9138], ["Zn", 0.5163, 0.3405, 0.9457], ["O", 0.4998, 0.5034, 0.6047], ["O", 0.4405, 0.3101, 0.911], ["O", 0.2115, 0.9555, 0.8105], ["O", 0.83, 0.6704, 0.6065], ["Zn", 0.7281, 0.7204, 0.7909], ["O", 0.9832, 0.3549, 0.9069], ["O", 0.8116, 0.4912, 0.92], ["O", 0.6689, 0.8269, 0.6048], ["O", 0.1642, 0.8318, 0.6066], ["O", 0.8459, 0.3501, 0.6586], ["Zn", 0.2068, 0.6746, 0.9393], ["O", 0.1761, 0.84, 0.9636], ["Zn", 0.581, 0.6766, 0.7316], ["Zn", 0.4853, 0.006, 0.6772], ["Si", 0.3281, 0.3626, 0.7241], ["O", 0.8456, 0.1815, 0.6047], ["O", 0.5911, 0.9416, 0.8672], ["O", 0.9798, 0.6714, 0.6615], ["O", 0.3093, 0.4469, 0.6984], ["O", 0.33, 0.1607, 0.6045], ["O", 0.9949, 0.7435, 0.871], ["O", 0.9989, 0.5084, 0.605], ["Zn", 0.6052, 0.2756, 0.8503], ["Zn", 0.9233, 0.8143, 0.7318], ["O", 0.3213, 0.6498, 0.9636], ["O", 0.195, 0.0752, 0.9095], ["O", 0.308, 0.7835, 0.7575], ["O", 0.4844, 0.4715, 0.7352], ["Zn", 0.1094, 0.5722, 0.7948], ["Zn", 0.6574, 0.0572, 0.9433], ["Zn", 0.0234, 0.8222, 0.9409], ["Zn", 0.0015, 0.4272, 0.7283], ["Zn", 0.1832, 0.1612, 0.9442], ["O", 0.2498, 0.5422, 0.9142], ["Zn", 0.9984, 0.9107, 0.8889], ["O", 0.6713, 0.0297, 0.682], ["O", 0.8447, 0.7698, 0.8242], ["O", 0.1289, 0.207, 0.8099], ["Zn", 0.9938, 0.1639, 0.6205], ["O", 0.6652, 0.3383, 0.6055], ["O", 0.5063, 0.0056, 0.9649], ["Zn", 0.3373, 0.8343, 0.6241], ["O", 0.0182, 0.0046, 0.9616], ["O", 0.4831, 0.9945, 0.6052], ["Zn", 0.141, 0.703, 0.7362], ["O", 0.5037, 0.1749, 0.6589], ["O", 0.171, 0.3261, 0.9595], ["Zn", 0.5021, 0.1619, 0.6204], ["O", 0.844, 0.1601, 0.962], ["O", 0.3051, 0.0621, 0.7621], ["Si", 0.1199, 0.7219, 0.8822], ["O", 0.9912, 0.6268, 0.8101], ["O", 0.7036, 0.33, 0.7115], ["Zn", 0.4163, 0.7169, 0.7806], ["O", 0.9998, 0.9977, 0.6064], ["O", 0.2617, 0.844, 0.8675], ["O", 0.3304, 0.3209, 0.6548], ["Zn", 0.2604, 0.1382, 0.7946], ["Zn", 0.4881, 0.1467, 0.742], ["Zn", 0.3211, 0.6482, 0.6835], ["O", 0.7438, 0.0291, 0.9132], ["O", 0.0937, 0.8209, 0.7159], ["O", 0.5984, 0.0435, 0.7466], ["O", 0.1642, 0.9988, 0.6618], ["Zn", 0.8254, 0.8399, 0.6241], ["O", 0.7089, 0.1984, 0.8784], ["Zn", 0.2565, 0.3793, 0.7863], ["O", 0.099, 0.5682, 0.8752], ["Zn", 0.6551, 0.4529, 0.7302], ["Zn", 0.9963, 0.3216, 0.9442], ["Si", 0.3626, 0.1529, 0.8999], ["O", 0.8456, 0.6413, 0.9636], ["O", 0.2033, 0.3169, 0.7466], ["O", 0.518, 0.5158, 0.9592], ["Zn", 0.8325, 0.3332, 0.6201], ["O", 0.6847, 0.5183, 0.795], ["O", 0.6057, 0.7582, 0.7684], ["Zn", 0.8505, 0.1866, 0.6736], ["Zn", 0.8693, 0.9352, 0.8407], ["Si", 0.8321, 0.492, 0.9512], ["O", 0.8178, 0.8429, 0.6636], ["Zn", 0.1673, 0.9994, 0.6229], ["Zn", 0.6386, 0.8409, 0.6778], ["O", 0.3326, 0.6706, 0.6046], ["O", 0.9297, 0.2531, 0.7114], ["Zn", 0.0217, 0.8193, 0.8025], ["O", 0.5598, 0.2431, 0.8132], ["Zn", 0.6796, 0.9716, 0.773], ["Zn", 0.3435, 0.9971, 0.9491], ["O", 0.324, 0.8261, 0.663], ["O", 0.1261, 0.7446, 0.9151], ["Zn", 0.9977, 0.0008, 0.6779]]}, "structure_after_r2scan": {"lattice_angstrom": [[9.567, 5.524, 0.0], [-9.567, 5.524, 0.0], [0.0, 0.0, 49.413]], "sites_fractional": [["Ga", 0.9968, 0.5002, 0.5675], ["Ga", 0.1647, 0.8324, 0.5687], ["Ga", 0.9969, 0.9985, 0.5685], ["Ga", 0.1624, 0.3319, 0.5667], ["Ga", 0.332, 0.6675, 0.5669], ["Ga", 0.3297, 0.1622, 0.5669], ["Ga", 0.4987, 0.5003, 0.567], ["Ga", 0.6656, 0.8336, 0.5682], ["Ga", 0.4968, 0.9968, 0.5687], ["Ga", 0.6638, 0.3321, 0.5677], ["Ga", 0.8299, 0.6664, 0.5686], ["Ga", 0.8307, 0.1664, 0.5683], ["N", 0.1642, 0.6668, 0.5549], ["N", 0.3298, 0.9965, 0.5546], ["N", 0.1632, 0.1645, 0.5549], ["N", 0.3311, 0.4994, 0.5547], ["N", 0.4993, 0.833, 0.5548], ["N", 0.4969, 0.3316, 0.5549], ["N", 0.6655, 0.666, 0.5546], ["N", 0.8324, 0.0005, 0.5552], ["N", 0.6633, 0.1652, 0.5553], ["N", 0.83, 0.5001, 0.5552], ["N", 0.9977, 0.8322, 0.5556], ["N", 0.9973, 0.3343, 0.5545], ["Ga", 0.1663, 0.667, 0.5154], ["Ga", 0.333, 0.9991, 0.5154], ["Ga", 0.1659, 0.1661, 0.5153], ["Ga", 0.3332, 0.5001, 0.5152], ["Ga", 0.5004, 0.8338, 0.5155], ["Ga", 0.4998, 0.3331, 0.5153], ["Ga", 0.667, 0.6669, 0.5154], ["Ga", 0.8333, 0.0002, 0.5157], ["Ga", 0.6661, 0.1662, 0.5157], ["Ga", 0.8328, 0.5003, 0.5155], ["Ga", 0.9998, 0.8332, 0.5158], ["Ga", 0.9994, 0.3335, 0.5153], ["N", 0.0, 0.5, 0.5023], ["N", 0.1667, 0.8333, 0.5023], ["N", 0.0, 0.0, 0.5023], ["N", 0.1667, 0.3333, 0.5023], ["N", 0.3333, 0.6667, 0.5023], ["N", 0.3333, 0.1667, 0.5023], ["N", 0.5, 0.5, 0.5023], ["N", 0.6667, 0.8333, 0.5023], ["N", 0.5, 0.0, 0.5023], ["N", 0.6667, 0.3333, 0.5023], ["N", 0.8333, 0.6667, 0.5023], ["N", 0.8333, 0.1667, 0.5023], ["Ga", 0.0, 0.5, 0.4627], ["Ga", 0.1667, 0.8333, 0.4627], ["Ga", 0.0, 0.0, 0.4627], ["Ga", 0.1667, 0.3333, 0.4627], ["Ga", 0.3333, 0.6667, 0.4627], ["Ga", 0.3333, 0.1667, 0.4627], ["Ga", 0.5, 0.5, 0.4627], ["Ga", 0.6667, 0.8333, 0.4627], ["Ga", 0.5, 0.0, 0.4627], ["Ga", 0.6667, 0.3333, 0.4627], ["Ga", 0.8333, 0.6667, 0.4627], ["Ga", 0.8333, 0.1667, 0.4627], ["N", 0.1667, 0.6667, 0.4497], ["N", 0.3333, 1.0, 0.4497], ["N", 0.1667, 0.1667, 0.4497], ["N", 0.3333, 0.5, 0.4497], ["N", 0.5, 0.8333, 0.4497], ["N", 0.5, 0.3333, 0.4497], ["N", 0.6667, 0.6667, 0.4497], ["N", 0.8333, 1.0, 0.4497], ["N", 0.6667, 0.1667, 0.4497], ["N", 0.8333, 0.5, 0.4497], ["N", 0.0, 0.8333, 0.4497], ["N", 1.0, 0.3333, 0.4497], ["Ga", 0.1667, 0.6667, 0.4101], ["Ga", 0.3333, 1.0, 0.4101], ["Ga", 0.1667, 0.1667, 0.4101], ["Ga", 0.3333, 0.5, 0.4101], ["Ga", 0.5, 0.8333, 0.4101], ["Ga", 0.5, 0.3333, 0.4101], ["Ga", 0.6667, 0.6667, 0.4101], ["Ga", 0.8333, 1.0, 0.4101], ["Ga", 0.6667, 0.1667, 0.4101], ["Ga", 0.8333, 0.5, 0.4101], ["Ga", 0.0, 0.8333, 0.4101], ["Ga", 1.0, 0.3333, 0.4101], ["N", 0.0, 0.5, 0.3972], ["N", 0.1667, 0.8333, 0.3972], ["N", 0.0, 0.0, 0.3972], ["N", 0.1667, 0.3333, 0.3972], ["N", 0.3333, 0.6667, 0.3972], ["N", 0.3333, 0.1667, 0.3972], ["N", 0.5, 0.5, 0.3972], ["N", 0.6667, 0.8333, 0.3972], ["N", 0.5, 0.0, 0.3972], ["N", 0.6667, 0.3333, 0.3972], ["N", 0.8333, 0.6667, 0.3972], ["N", 0.8333, 0.1667, 0.3972], ["Ga", 0.0, 0.5, 0.3576], ["Ga", 0.1667, 0.8333, 0.3576], ["Ga", 0.0, 0.0, 0.3576], ["Ga", 0.1667, 0.3333, 0.3576], ["Ga", 0.3333, 0.6667, 0.3576], ["Ga", 0.3333, 0.1667, 0.3576], ["Ga", 0.5, 0.5, 0.3576], ["Ga", 0.6667, 0.8333, 0.3576], ["Ga", 0.5, 0.0, 0.3576], ["Ga", 0.6667, 0.3333, 0.3576], ["Ga", 0.8333, 0.6667, 0.3576], ["Ga", 0.8333, 0.1667, 0.3576], ["N", 0.1667, 0.6667, 0.3446], ["N", 0.3333, 1.0, 0.3446], ["N", 0.1667, 0.1667, 0.3446], ["N", 0.3333, 0.5, 0.3446], ["N", 0.5, 0.8333, 0.3446], ["N", 0.5, 0.3333, 0.3446], ["N", 0.6667, 0.6667, 0.3446], ["N", 0.8333, 1.0, 0.3446], ["N", 0.6667, 0.1667, 0.3446], ["N", 0.8333, 0.5, 0.3446], ["N", 0.0, 0.8333, 0.3446], ["N", 1.0, 0.3333, 0.3446], ["H", 0.3333, 1.0, 0.324], ["H", 0.1667, 0.1667, 0.324], ["H", 0.3333, 0.5, 0.324], ["H", 0.5, 0.8333, 0.324], ["H", 0.6667, 0.6667, 0.324], ["H", 0.6667, 0.1667, 0.324], ["H", 0.8333, 0.5, 0.324], ["H", 0.0, 0.8333, 0.324], ["H", 1.0, 0.3333, 0.324], ["Ga", 0.001, 0.5005, 0.0008], ["Ga", 0.1691, 0.8354, 0.0005], ["Ga", 0.0027, 0.0018, 0.9992], ["Ga", 0.1696, 0.3335, 0.9983], ["Ga", 0.3347, 0.6683, 0.9995], ["Ga", 0.3361, 0.1681, 0.001], ["Ga", 0.5045, 0.5049, 0.9982], ["Ga", 0.6706, 0.8357, 0.9986], ["Ga", 0.503, 0.9997, 0.0011], ["Ga", 0.6681, 0.3333, 0.0022], ["Ga", 0.8372, 0.6665, 0.0022], ["Ga", 0.837, 0.1668, 0.9992], ["N", 0.1669, 0.667, 0.0129], ["N", 0.3363, 0.0013, 0.0136], ["N", 0.1686, 0.1685, 0.0127], ["N", 0.3362, 0.4996, 0.0119], ["N", 0.5032, 0.8324, 0.0129], ["N", 0.5026, 0.3379, 0.0128], ["N", 0.6697, 0.6681, 0.0124], ["N", 0.8363, 0.0011, 0.0128], ["N", 0.6712, 0.1681, 0.0131], ["N", 0.8358, 0.4998, 0.0144], ["N", 0.002, 0.8352, 0.0131], ["N", 0.0041, 0.3348, 0.0121], ["Ga", 0.1669, 0.6668, 0.0524], ["Ga", 0.3338, 0.0002, 0.0527], ["Ga", 0.1665, 0.1671, 0.0522], ["Ga", 0.3336, 0.4995, 0.0517], ["Ga", 0.5006, 0.8329, 0.0523], ["Ga", 0.5, 0.3346, 0.0525], ["Ga", 0.6663, 0.6669, 0.0522], ["Ga", 0.8336, 0.9999, 0.0521], ["Ga", 0.6676, 0.1665, 0.0526], ["Ga", 0.834, 0.5001, 0.0534], ["Ga", 0.0007, 0.8344, 0.0526], ["Ga", 0.0008, 0.3332, 0.052], ["N", 0.0, 0.5, 0.0655], ["N", 0.1667, 0.8333, 0.0655], ["N", 0.0, 0.0, 0.0655], ["N", 0.1667, 0.3333, 0.0655], ["N", 0.3333, 0.6667, 0.0655], ["N", 0.3333, 0.1667, 0.0655], ["N", 0.5, 0.5, 0.0655], ["N", 0.6667, 0.8333, 0.0655], ["N", 0.5, 0.0, 0.0655], ["N", 0.6667, 0.3333, 0.0655], ["N", 0.8333, 0.6667, 0.0655], ["N", 0.8333, 0.1667, 0.0655], ["Ga", 0.0, 0.5, 0.1051], ["Ga", 0.1667, 0.8333, 0.1051], ["Ga", 0.0, 0.0, 0.1051], ["Ga", 0.1667, 0.3333, 0.1051], ["Ga", 0.3333, 0.6667, 0.1051], ["Ga", 0.3333, 0.1667, 0.1051], ["Ga", 0.5, 0.5, 0.1051], ["Ga", 0.6667, 0.8333, 0.1051], ["Ga", 0.5, 0.0, 0.1051], ["Ga", 0.6667, 0.3333, 0.1051], ["Ga", 0.8333, 0.6667, 0.1051], ["Ga", 0.8333, 0.1667, 0.1051], ["N", 0.1667, 0.6667, 0.1181], ["N", 0.3333, 1.0, 0.1181], ["N", 0.1667, 0.1667, 0.1181], ["N", 0.3333, 0.5, 0.1181], ["N", 0.5, 0.8333, 0.1181], ["N", 0.5, 0.3333, 0.1181], ["N", 0.6667, 0.6667, 0.1181], ["N", 0.8333, 1.0, 0.1181], ["N", 0.6667, 0.1667, 0.1181], ["N", 0.8333, 0.5, 0.1181], ["N", 0.0, 0.8333, 0.1181], ["N", 1.0, 0.3333, 0.1181], ["Ga", 0.1667, 0.6667, 0.1577], ["Ga", 0.3333, 1.0, 0.1577], ["Ga", 0.1667, 0.1667, 0.1577], ["Ga", 0.3333, 0.5, 0.1577], ["Ga", 0.5, 0.8333, 0.1577], ["Ga", 0.5, 0.3333, 0.1577], ["Ga", 0.6667, 0.6667, 0.1577], ["Ga", 0.8333, 1.0, 0.1577], ["Ga", 0.6667, 0.1667, 0.1577], ["Ga", 0.8333, 0.5, 0.1577], ["Ga", 0.0, 0.8333, 0.1577], ["Ga", 1.0, 0.3333, 0.1577], ["N", 0.0, 0.5, 0.1706], ["N", 0.1667, 0.8333, 0.1706], ["N", 0.0, 0.0, 0.1706], ["N", 0.1667, 0.3333, 0.1706], ["N", 0.3333, 0.6667, 0.1706], ["N", 0.3333, 0.1667, 0.1706], ["N", 0.5, 0.5, 0.1706], ["N", 0.6667, 0.8333, 0.1706], ["N", 0.5, 0.0, 0.1706], ["N", 0.6667, 0.3333, 0.1706], ["N", 0.8333, 0.6667, 0.1706], ["N", 0.8333, 0.1667, 0.1706], ["Ga", 0.0, 0.5, 0.2102], ["Ga", 0.1667, 0.8333, 0.2102], ["Ga", 0.0, 0.0, 0.2102], ["Ga", 0.1667, 0.3333, 0.2102], ["Ga", 0.3333, 0.6667, 0.2102], ["Ga", 0.3333, 0.1667, 0.2102], ["Ga", 0.5, 0.5, 0.2102], ["Ga", 0.6667, 0.8333, 0.2102], ["Ga", 0.5, 0.0, 0.2102], ["Ga", 0.6667, 0.3333, 0.2102], ["Ga", 0.8333, 0.6667, 0.2102], ["Ga", 0.8333, 0.1667, 0.2102], ["N", 0.1667, 0.6667, 0.2232], ["N", 0.3333, 1.0, 0.2232], ["N", 0.1667, 0.1667, 0.2232], ["N", 0.3333, 0.5, 0.2232], ["N", 0.5, 0.8333, 0.2232], ["N", 0.5, 0.3333, 0.2232], ["N", 0.6667, 0.6667, 0.2232], ["N", 0.8333, 1.0, 0.2232], ["N", 0.6667, 0.1667, 0.2232], ["N", 0.8333, 0.5, 0.2232], ["N", 0.0, 0.8333, 0.2232], ["N", 1.0, 0.3333, 0.2232], ["H", 0.3333, 1.0, 0.2438], ["H", 0.1667, 0.1667, 0.2438], ["H", 0.3333, 0.5, 0.2438], ["H", 0.5, 0.8333, 0.2438], ["H", 0.6667, 0.6667, 0.2438], ["H", 0.6667, 0.1667, 0.2438], ["H", 0.8333, 0.5, 0.2438], ["H", 0.0, 0.8333, 0.2438], ["H", 1.0, 0.3333, 0.2438], ["Zn", 0.4351, 0.8838, 0.7276], ["O", 0.6435, 0.4923, 0.6617], ["Zn", 0.7468, 0.2046, 0.7312], ["Zn", 0.4487, 0.9895, 0.8811], ["O", 0.6887, 0.8406, 0.9615], ["Si", 0.7313, 0.0652, 0.8822], ["Zn", 0.0847, 0.2038, 0.8521], ["O", 0.9932, 0.1607, 0.661], ["Si", 0.1282, 0.4596, 0.8902], ["Zn", 0.2183, 0.9918, 0.8476], ["O", 0.7624, 0.9866, 0.8112], ["Zn", 0.9772, 0.1417, 0.7336], ["O", 0.2989, 0.2183, 0.7135], ["Zn", 0.8586, 0.978, 0.9396], ["Zn", 0.8133, 0.3866, 0.8903], ["O", 0.478, 0.9053, 0.7995], ["O", 0.3732, 0.0085, 0.7087], ["O", 0.1575, 0.4959, 0.6569], ["Si", 0.5462, 0.3536, 0.7918], ["O", 0.7415, 0.4448, 0.861], ["O", 0.1342, 0.581, 0.7068], ["O", 0.8732, 0.8253, 0.9201], ["O", 0.3898, 0.3371, 0.7918], ["O", 0.8903, 0.7512, 0.7698], ["O", 0.3813, 0.1569, 0.8675], ["Zn", 0.6591, 0.3271, 0.6749], ["Zn", 0.163, 0.3327, 0.6698], ["O", 0.0586, 0.0185, 0.8555], ["Zn", 0.8504, 0.5518, 0.7784], ["Zn", 0.4667, 0.4879, 0.6706], ["O", 0.1646, 0.3719, 0.8699], ["O", 0.8546, 0.13, 0.7621], ["O", 0.9961, 0.9979, 0.718], ["O", 0.3466, 0.1757, 0.9638], ["Zn", 0.659, 0.4987, 0.6228], ["O", 0.6811, 0.3633, 0.9646], ["O", 0.9639, 0.4842, 0.9627], ["O", 0.16, 0.3296, 0.6045], ["Zn", 0.3388, 0.5041, 0.9434], ["O", 0.2546, 0.5526, 0.795], ["Zn", 0.3379, 0.9418, 0.7836], ["Zn", 0.3278, 0.3263, 0.6178], ["O", 0.9922, 0.5195, 0.7596], ["O", 0.5933, 0.324, 0.7622], ["O", 0.4879, 0.7609, 0.7091], ["O", 0.8614, 0.0812, 0.8646], ["Zn", 0.8031, 0.6619, 0.6786], ["Zn", 0.8496, 0.6136, 0.8425], ["Zn", 0.7042, 0.6897, 0.9439], ["Zn", 0.4973, 0.6743, 0.6207], ["O", 0.7304, 0.6487, 0.7165], ["Zn", 0.153, 0.8234, 0.68], ["Zn", 0.9343, 0.1337, 0.7954], ["Zn", 0.0057, 0.5091, 0.6758], ["O", 0.4843, 0.662, 0.6586], ["Zn", 0.1972, 0.0114, 0.7272], ["Zn", 0.5914, 0.9479, 0.8295], ["Zn", 0.1616, 0.5002, 0.6193], ["Zn", 0.327, 0.1603, 0.6767], ["Zn", 0.9912, 0.6663, 0.6242], ["O", 0.4112, 0.0672, 0.9132], ["Zn", 0.513, 0.3412, 0.9453], ["O", 0.4953, 0.498, 0.6049], ["O", 0.4158, 0.3145, 0.9128], ["O", 0.1984, 0.9555, 0.8096], ["O", 0.8262, 0.6657, 0.6069], ["Zn", 0.7147, 0.7135, 0.7911], ["O", 0.9778, 0.365, 0.9064], ["O", 0.8029, 0.4937, 0.9203], ["O", 0.6643, 0.8215, 0.6049], ["O", 0.1581, 0.8284, 0.6069], ["O", 0.8353, 0.3465, 0.6604], ["Zn", 0.2099, 0.6774, 0.9379], ["O", 0.1753, 0.8414, 0.9633], ["Zn", 0.5654, 0.6752, 0.7322], ["Zn", 0.4785, 0.0009, 0.677], ["Si", 0.3113, 0.3642, 0.7243], ["O", 0.8427, 0.1812, 0.6051], ["O", 0.5828, 0.9386, 0.8679], ["O", 0.9727, 0.6639, 0.6629], ["O", 0.3027, 0.4476, 0.6977], ["O", 0.3243, 0.1563, 0.6046], ["O", 0.991, 0.7434, 0.8709], ["O", 0.994, 0.5053, 0.6054], ["Zn", 0.5745, 0.2922, 0.8503], ["Zn", 0.9073, 0.8013, 0.7322], ["O", 0.3192, 0.6499, 0.9632], ["O", 0.1773, 0.0769, 0.9091], ["O", 0.2992, 0.7847, 0.7575], ["O", 0.4645, 0.4694, 0.737], ["Zn", 0.0999, 0.5729, 0.7957], ["Zn", 0.6546, 0.0349, 0.9442], ["Zn", 0.0248, 0.8209, 0.9396], ["Zn", 0.0584, 0.4261, 0.7328], ["Zn", 0.1807, 0.1649, 0.9444], ["O", 0.2451, 0.5413, 0.9142], ["Zn", 0.9908, 0.9093, 0.8881], ["O", 0.6586, 0.017, 0.6763], ["O", 0.8321, 0.7685, 0.8247], ["O", 0.1142, 0.208, 0.8091], ["Zn", 0.9875, 0.1605, 0.6219], ["O", 0.6615, 0.3342, 0.6059], ["O", 0.5031, 0.0034, 0.9643], ["Zn", 0.3317, 0.8305, 0.6246], ["O", 0.018, 0.0051, 0.962], ["O", 0.4777, 0.9905, 0.6054], ["Zn", 0.1249, 0.6926, 0.7376], ["O", 0.4909, 0.1686, 0.6589], ["O", 0.1657, 0.3275, 0.9596], ["Zn", 0.4967, 0.158, 0.6208], ["O", 0.8417, 0.1601, 0.9618], ["O", 0.3008, 0.0674, 0.7613], ["Si", 0.1225, 0.7306, 0.8814], ["O", 0.9775, 0.6223, 0.8113], ["O", 0.6577, 0.3065, 0.7131], ["Zn", 0.4062, 0.7198, 0.781], ["O", 0.9951, 0.9956, 0.6068], ["O", 0.2623, 0.8605, 0.8677], ["O", 0.3196, 0.3109, 0.6554], ["Zn", 0.2477, 0.1375, 0.7935], ["Zn", 0.4807, 0.1561, 0.7387], ["Zn", 0.3145, 0.6462, 0.6835], ["O", 0.7429, 0.0163, 0.9133], ["O", 0.0788, 0.8112, 0.7169], ["O", 0.585, 0.0478, 0.7463], ["O", 0.1531, 0.9917, 0.6627], ["Zn", 0.8204, 0.8357, 0.6246], ["O", 0.6901, 0.1866, 0.8834], ["Zn", 0.2454, 0.3837, 0.7876], ["O", 0.1088, 0.5805, 0.8743], ["Zn", 0.6379, 0.4531, 0.7309], ["Zn", 0.9898, 0.3224, 0.9432], ["Si", 0.3447, 0.1599, 0.8999], ["O", 0.8426, 0.6426, 0.964], ["O", 0.179, 0.3337, 0.745], ["O", 0.5164, 0.519, 0.9591], ["Zn", 0.8293, 0.3308, 0.6219], ["O", 0.6723, 0.515, 0.7972], ["O", 0.5959, 0.7591, 0.769], ["Zn", 0.836, 0.18, 0.676], ["Zn", 0.8604, 0.9386, 0.8396], ["Si", 0.8266, 0.4933, 0.9514], ["O", 0.8092, 0.8338, 0.6637], ["Zn", 0.1624, 0.9964, 0.6239], ["Zn", 0.6285, 0.8324, 0.6769], ["O", 0.3279, 0.6669, 0.6047], ["O", 0.9207, 0.2597, 0.7123], ["Zn", 0.0082, 0.8143, 0.8029], ["O", 0.5352, 0.2398, 0.8139], ["Zn", 0.6609, 0.972, 0.7733], ["Zn", 0.3421, 0.0009, 0.9487], ["O", 0.3141, 0.8186, 0.6631], ["O", 0.1281, 0.7496, 0.9146], ["Zn", 0.9865, 0.9932, 0.6782]]}, "definitions": "The barrier for holes is the channel's valence edge less the insulator's, and that for electrons is the insulator's conduction edge less the channel's. By our own rule, the glass's valence edge passes over one filled level for every 20 anions, which in oxides usually puts it 0.2 to 0.7 eV under the highest, and with nitrogen can put it further. Its conduction edge passes over up to as many empty levels that are spread over fewer than ten atoms.", "run_times": ["r²SCAN and HSE06 on the channel's crystal (4 atoms): 11 s on 16 vCPUs (Intel Xeon).", "melt, quench and vibrations of the glass with PET-MAD, 6 runs (137 atoms): 2,350 to 3,089 s each on 4 vCPUs (AMD EPYC).", "r²SCAN relaxation of the glass in the DFT code, 6 runs (137 atoms): 147 to 1,502 s each on 16 vCPUs (AMD EPYC, Intel Xeon).", "levels of the glass in the DFT code, once with HSE06 and twice with dielectric-dependent PBE0, 6 runs (137 atoms): 474 to 1,198 s each on 16 vCPUs (AMD EPYC, Intel Xeon).", "melt and quench of the insulator on the channel with PET-MAD, 10 runs (322 atoms): 1,281 to 2,316 s each on 16 vCPUs (AMD EPYC).", "r²SCAN relaxation of the stack in the DFT code, 10 runs (412 atoms): 392 to 889 s each on 16 vCPUs (AMD EPYC, Intel Xeon)."]}